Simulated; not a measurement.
{"formula": "Sr2Pd4CuSi3", "space_group": "P-4m2", "property": "electric field gradients and quadrupole couplings", "method": {"name": "r²SCAN", "program": "our DFT code", "known_error": "In our tests on 74 crystals, 83 quadrupole couplings of various elements lay typically 10% from the measured ones, and within 25% four times in five, though small ones can be far off."}, "notes": ["The gradients are for atoms at rest. Vzz is the tensor's principal value of largest size. A coupling is the size of eQVzz/h, for the isotope's tabulated quadrupole moment Q (Stone, IAEA, INDC(NDS)-0833, 2021). A site's number counts its element's sites in the structure's order."], "caution": "Some of these results are doubtful; see the notes after them.", "values": {"sites": {"Sr": {"Vzz_1e21_V_per_m2": -1.37, "asymmetry": 0.44, "isotope": "87Sr", "quadrupole_coupling_size_MHz": 10.1, "highest_NQR_line_MHz": 1.66}, "Pd1": {"Vzz_1e21_V_per_m2": 5.07, "asymmetry": 0.0, "isotope": "105Pd", "quadrupole_coupling_size_MHz": 81.0, "highest_NQR_line_MHz": 24.3}, "Pd2": {"Vzz_1e21_V_per_m2": 5.59, "asymmetry": 0.0, "isotope": "105Pd", "quadrupole_coupling_size_MHz": 89.2, "highest_NQR_line_MHz": 26.8}, "Pd3": {"Vzz_1e21_V_per_m2": 5.28, "asymmetry": 0.03, "isotope": "105Pd", "quadrupole_coupling_size_MHz": 84.2, "highest_NQR_line_MHz": 25.3}, "Cu": {"Vzz_1e21_V_per_m2": 2.3, "asymmetry": 0.0, "Vzz_axis": "along c", "isotope": "63Cu", "quadrupole_coupling_size_MHz": 12.2, "highest_NQR_line_MHz": 6.12}, "Si1": {"Vzz_1e21_V_per_m2": -2.5, "asymmetry": 0.0}, "Si2": {"Vzz_1e21_V_per_m2": -0.66, "asymmetry": 0.48}}}, "structure": {"cell": {"a": 4.316, "c": 9.926}, "sites": [["Sr", "2g", 0, 0.5, 0.2563], ["Pd", "1a", 0, 0, 0], ["Pd", "1b", 0.5, 0.5, 0], ["Pd", "2g", 0, 0.5, 0.631], ["Cu", "1c", 0.5, 0.5, 0.5], ["Si", "1d", 0, 0, 0.5], ["Si", "2g", 0, 0.5, 0.8783]], "relaxed_in": "r²SCAN", "starting_structure": "a calculated one from the Alexandria database"}, "ground_state": {"method": "r²SCAN", "program": "our DFT code", "energy_above_hull_meV_per_atom": 46, "magnetic_order": "none"}, "notes_on_the_results": {"notes": ["By Löwdin's projections, Cu's d orbitals hold 9.77 electrons, and dxy + dx²−y² − (dxz + dyz)/2 − dz² is −0.02, with z along the axis of Vzz. These counts move charge from anions to cations, so they compare only between sites with like neighbours, and to about 0.03 electron. A positive imbalance makes Vzz more positive, but uneven p orbitals, which aren't counted, often outweigh it.", "The gradient at Pd1, Pd2 and Pd3 is what is left of large parts that cancel. In our repeats of gradients over 0.3 × 10²¹ V/m² that passed our other checks, our DFT code's and VASP's sizes differed by over a quarter at 3 of 36 sites of Pd and 12 of 55 of Pt.", "At Sr, Pd1, Pd2, Pd3, Si1 and Si2, a coarser mesh of k-points may change the gradient by up to a quarter, or by 0.04 × 10²¹ V/m² where it is small."]}, "run_times": {"this_property": ["Our DFT code, r²SCAN single point with electric field gradients (10 atoms, 2,250 k-points): 29 s on 16 vCPUs (AMD EPYC).", "Our DFT code, r²SCAN single point with electric field gradients (10 atoms, 1,024 k-points): 53 s on 4 vCPUs (AMD EPYC).", "Our DFT code, r²SCAN single point (10 atoms, 486 k-points): 38 s on 4 vCPUs (AMD EPYC).", "Together these used 14 vCPU-minutes."]}}